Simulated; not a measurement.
{"formula": "NaPu2Te3", "space_group": "Immm", "property": "relaxed structure and formation energy", "method": {"name": "r²SCAN+rVV10", "program": "dft", "known_error": "On compounds of Pa to Cm in our tests, with or without rVV10, it missed over 50 measured formation enthalpies by 0.07 to 0.08 eV per atom and 147 volumes by 2.2% on average."}, "notes": ["A learned potential took the relaxation's first steps, and DFT finished it. No distortion of lower symmetry was looked for, except any that an order of spins or orbitals brings, so the crystal may be unstable against one.", "The values with spin–orbit coupling rest on a further run, with no atom moved and the spins started along c. All the others leave it out. With Pa to Cm we haven't tested the coupling's effect on the formation energy against measurement, and it can differ much between functionals and between programs.", "The hull is built from a list of measured and predicted phases of these elements, in the same method. Most of those were relaxed by a learned potential and then loosely by DFT, which in a few left the potential's cell as it was.", "In our tests the cohesive energies of Th to Cm missed by up to 1 eV per atom.", "The density takes Pu's mass number as 244.", "The states at the Fermi level are averaged over about 0.1 eV.", "A label such as Te1 counts that element's sites, in the structure's order.", "The formation energy is relative to bcc Na, distorted δ-Pu (not its usual form, antiferromagnetic in r²SCAN+rVV10, unlike the real metal) and trigonal Te.", "Our list of phases has no other structure of this formula, so none was compared.", "A partly filled 5f shell has several states in r²SCAN, and a calculation can end in one that is up to 0.1 eV per atom above the lowest, with another gap and another ranking of the magnetic orders. In our tests, r²SCAN's volumes for metals with moments on plutonium ran from 6% too small to 10% too large.", "The moments on plutonium are the spins alone, without the orbital moment, which opposes the spin and is usually as large or larger. The real moments on plutonium, and their order, may be quite different, and in many such metals they vanish. With five 5f electrons plutonium's real moment is about 1 μB at most, and with six it is zero, so a larger spin here doesn't mean a larger real moment.", "Plutonium has no stable isotope, so this crystal is radioactive.", "DFT can miss strong correlation in the 5f bands of plutonium, so the real states at the Fermi level may be quite different.", "r²SCAN+rVV10 can give a metal moments that are too large, or that the real one lacks, and can choose the wrong order."], "caution": "Some of these results are doubtful; see the notes after them.", "values": {"formation_energy_eV_per_atom": -1.407, "energy_above_hull_meV_per_atom": 0, "cohesive_energy_eV_per_atom": 4.08, "band_gap_eV": 0.0, "states_at_fermi_level_per_eV_per_atom": 0.95, "unenhanced_sommerfeld_coefficient_mJ_per_K2_per_mol_of_atoms": 2.25, "density_g_per_cm3": 7.62, "volume_Å3_per_atom": 32.49, "magnetic_order": "ferromagnetic", "kind_of_order_is_decided_in_this_method": true, "net_moment_μB_per_formula_unit": 11.0, "formation_energy_with_spin_orbit_eV_per_atom": -1.345, "band_gap_with_spin_orbit_eV": 0.0, "states_at_fermi_level_with_spin_orbit_per_eV_per_atom": 1.18, "dimensions_of_bonding": 3, "is_polar": false, "nearest_neighbours_Å": {"Pu–Te": 3.17, "Na–Te": 3.18}, "neighbours": {"Na": "6 Te (2 at 3.18 and 4 at 3.25 Å) [NaTe₆ octahedron]", "Pu": "6 Te (2 at 3.17 and 4 at 3.18 Å) [PuTe₆ octahedron]", "Te1": "4 Pu at 3.17 Å and 2 Na at 3.18 Å", "Te2": "4 Pu at 3.18 Å and 2 Na at 3.25 Å"}, "lowest_mixture_of_other_formulas": [{"formula": "NaPuTe2", "space_group": "R-3m", "share_of_atoms": 0.667, "formation_energy_eV_per_atom": -1.364, "structure_is_from": "Alexandria"}, {"formula": "PuTe", "space_group": "Fm-3m", "share_of_atoms": 0.333, "formation_energy_eV_per_atom": -1.446, "structure_is_from": "the Materials Project"}], "energy_above_that_mixture_meV_per_atom": -15}, "structure": {"cell": {"a": 4.543, "b": 6.357, "c": 13.5}, "sites": [["Na", "2a", 0, 0, 0], ["Pu", "4i", 0, 0, 0.3365], ["Te", "2d", 0.5, 0, 0.5], ["Te", "4j", 0.5, 0, 0.1718]], "relaxed_in": "r²SCAN+rVV10", "before_relaxation": {"source": "a calculated one, made by putting other elements into a structure from the Materials Project or the Crystallography Open Database and relaxing it with the learned potential PET-OMat", "space_group": "Immm", "cell": {"a": 4.48, "b": 6.325, "c": 13.593}, "sites": [["Na", "2a", 0, 0, 0], ["Pu", "4i", 0, 0, 0.336], ["Te", "2d", 0.5, 0, 0.5], ["Te", "4j", 0.5, 0, 0.1747]]}}, "notes_on_the_results": {"notes": ["Through its 6 Te, Na shares edges with 2 Na and 10 Pu, and corners with 2 Na (Na–Te–Na 180°) and 4 Pu. Through its 6 Te, Pu shares edges with 5 Na and 7 Pu, and corners with 2 Na and 4 Pu (Pu–Te–Pu 176 to 180°).", "The relaxed crystal is itself among the listed phases, one from Alexandria.", "Spin–orbit coupling's change in the states at the Fermi level is so large that it may come from a sharp peak in the density of states, and is then unreliable."]}, "run_times": {"relaxation_and_ground_state": ["r²SCAN+rVV10 single point, 4 runs (6 atoms, spin-polarised): from 53 s to 5.3 min (both of those: 240 k-points, light settings) on 4 vCPUs (Intel Xeon), summing to 8.4 min.", "r²SCAN+rVV10 single point, 14 runs (spin-polarised): from 33 s (6 atoms, 432 k-points, light settings) to 15 min (24 atoms, 144 k-points) on 16 vCPUs (Intel Xeon), summing to 40 min.", "r²SCAN+rVV10 relaxation, 3 runs (spin-polarised): from 2.9 min (6 atoms, 192 k-points, 6 steps) to 26 min (24 atoms, 54 k-points, 5 steps) on 16 vCPUs (Intel Xeon), summing to 35 min.", "r²SCAN+rVV10 single point with band energies, 3 runs (6 atoms, 576 k-points, spin-polarised): from 57 s (bands at 11 k-points) to 77 s (bands at 23 k-points) on 16 vCPUs (Intel Xeon), summing to 3.3 min.", "r²SCAN+rVV10 single point with density of states (6 atoms, 135 k-points, 1,080-point k-mesh for the density of states, spin-polarised): 51 s on 16 vCPUs (Intel Xeon).", "r²SCAN+rVV10+SOC single point with density of states (6 atoms, 135 k-points, 1,080-point k-mesh for the density of states): 3.7 min on 16 vCPUs (Intel Xeon).", "Together these used 23 vCPU-hours."]}}